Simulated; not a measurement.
{"formula": "Ba8Ni3Si43", "space_group": "R32", "property": "orbital make-up of the electronic states", "method": {"name": "r²SCAN, with Löwdin's projections of the states", "program": "our DFT code", "known_error": "In our tests on 61 crystals, our DFT code and VASP agreed within 0.05 eV on a centre and 1 point on a share nine times in ten, but another choice of orbitals often changes a share by 10 to 60% of itself, and typically moves a centre by 0.1 eV, or by 0.3 for an early metal's d and 0.7 for a metal's p."}, "notes": ["Our DFT code projects the states on free atoms' orbitals, made orthogonal by Löwdin's method, and our own script averages over energy, so counts and shares are approximate.", "A shell's centre is the mean energy of the middle 80% of its filled states, over all its element's atoms, and its marks are the means around their 10% and 90% points. Its count includes its share of the bonds, so a formally empty shell has one too.", "Energies are from the Fermi level, and states are counted down to −12 eV, or −17 for Ba 5p and Si 3p. A shell may have gaps between its marks, so its centre is a mean and needn't be a level. Weight in a distant band can pull a mark far out, and the centre too.", "Densities of states are of both spins, and are converged to about 5%, except beside narrow peaks and in dips. Those at the Fermi level are averaged over about 0.1 eV, so beside a steep edge they take in its tail.", "The rest of the states lies in shells that aren't named, such as most elements' outer s, or in no orbital, as between the atoms. Most metals' empty p shells aren't projected on, so their neighbours' counts and shares take in part of that weight.", "The empty d shell of Ba is projected on for the shares, and not for the counts.", "The d shell of Ba is wide enough to take in part of the neighbours' states, so its weight at the Fermi level can be too high.", "These states are calculated without spin–orbit coupling, which would split Ba 5p."], "values": {"filled_shells": {"Ba 5p": {"electrons_per_atom": 5.9, "centre_eV": -14.44, "lower_mark_eV": -14.6, "upper_mark_eV": -12.9}, "Ni 3d": {"electrons_per_atom": 9.0, "centre_eV": -2.27, "lower_mark_eV": -3.5, "upper_mark_eV": -1.1}, "Si 3p": {"electrons_per_atom": 3.0, "centre_eV": -4.31, "lower_mark_eV": -9.3, "upper_mark_eV": -1.7}}, "states_at_the_fermi_level_per_eV_per_atom": 0.21, "mean_states_per_eV_per_atom_in_ranges_from_the_fermi_level": {"−1.5 to 0 eV": 0.27, "−0.3 to 0 eV": 0.19, "0 to 0.3 eV": 0.31, "0 to 1.5 eV": 0.48}, "shares_at_the_fermi_level_percent": {"Si 3p": 55, "Ba 5d": 22, "Ni 3d": 4, "the rest": 19}, "states_at_the_fermi_level_per_eV_per_atom_of_its_element": {"Ba 5d": 0.32, "Ni 3d": 0.14, "Si 3p": 0.15}}, "structure": {"cell": {"a": 14.591, "c": 17.84}, "sites": [["Ba", "6c", 0, 0, 0.2464], ["Ba", "9d", 0.237, 0, 0], ["Ba", "9e", 0.7365, 0, 0.5], ["Ni", "9d", 0.7505, 0, 0], ["Si", "6c", 0, 0, 0.0658], ["Si", "6c", 0, 0, 0.4349], ["Si", "9e", 0.249, 0, 0.5], ["Si", "18f", 0.0172, 0.8495, 0.1004], ["Si", "18f", 0.027, 0.1669, 0.6094], ["Si", "18f", 0.0636, 0.8073, 0.686], ["Si", "18f", 0.0641, 0.2433, 0.1873], ["Si", "18f", 0.0867, 0.5427, 0.4768], ["Si", "18f", 0.0877, 0.5445, 0.9795]], "relaxed_in": "r²SCAN", "starting_structure": "a calculated one from the Materials Project"}, "ground_state": {"method": "r²SCAN", "program": "our DFT code", "energy_above_hull_meV_per_atom": 11, "magnetic_order": "none"}, "notes_on_the_results": {"notes": ["Within 1.5 eV of the Fermi level the density of states, per eV and atom and averaged over about 0.1 eV, is highest (0.60) at the upper end of that range. Within 1.5 eV of the Fermi level it is lowest (0.076) at −0.45 eV."]}, "run_times": {"this_property": ["Our DFT code, r²SCAN single point with density of states, 2 runs (54 atoms, 4×4×4 k-mesh, 7×7×7 k-mesh for the density of states): 5.2 to 5.5 min each on 16 vCPUs (AMD EPYC).", "Of these, the runs added for the analysis of the shells (methods run: r²SCAN) used 84 vCPU-minutes.", "Of these, the runs added for the analysis of the Fermi level (methods run: r²SCAN) used 87 vCPU-minutes.", "A calculation may also rest on runs that weren't added for it."]}}